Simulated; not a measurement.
{"formula": "Sr4BiTe2Br", "space_group": "I4/mmm", "property": "relaxed structure and formation energy", "method": {"name": "r²SCAN+rVV10", "program": "our DFT code"}, "notes": ["A learned potential took the relaxation's first steps, and DFT finished it. No distortion of lower symmetry was looked for, except any that an order of spins or orbitals brings, so the crystal may be unstable against one.", "The values with spin–orbit coupling rest on a further run, with no atom moved. All the others leave it out. In our tests on six compounds, our DFT code and VASP differed by 0.01 eV per atom on average in the coupling's effect on the formation energy.", "The hull is built from a list of measured and predicted phases of these elements, in the same method. Most of those were relaxed by a learned potential and then loosely by DFT, which in a few left the potential's cell as it was.", "Without spin–orbit coupling, which lowers free atoms of Tl, Pb, Bi and Po, the cohesive energy is too high.", "A label such as Sr1 counts that element's sites, in the structure's order.", "Our list of phases has no other structure of this formula, so none was compared.", "Without spin–orbit coupling, the gap in r²SCAN+rVV10 of a compound of Pb, Bi or Po can be far wider than the real one, as it is in PbTe and Bi₂Te₃.", "With spin–orbit coupling a gap in r²SCAN+rVV10 is usually too narrow, so it needn't be nearer the real one than the gap without."], "values": {"formation_energy_eV_per_atom": -1.831, "energy_above_hull_meV_per_atom": 20, "cohesive_energy_eV_per_atom": 3.93, "band_gap_eV": 1.26, "gap_is_direct": false, "least_direct_gap_eV": 1.27, "density_g_per_cm3": 5.05, "volume_Å3_per_atom": 36.78, "magnetic_order": "none", "formation_energy_with_spin_orbit_eV_per_atom": -1.82, "band_gap_with_spin_orbit_eV": 0.85, "least_direct_gap_with_spin_orbit_eV": 0.85, "dimensions_of_bonding": 3, "is_polar": false, "nearest_neighbours_Å": {"Sr–Bi": 3.25, "Sr–Br": 3.32, "Sr–Te": 3.32}, "neighbours": {"Sr1": "2 Bi at 3.32 Å, 2 Br at 3.32 Å and 2 Te at 3.35 Å", "Sr2": "1 Bi at 3.25 Å, 4 Te at 3.32 Å and 1 Br at 3.44 Å", "Bi": "6 Sr (2 at 3.25 and 4 at 3.32 Å) [octahedron]", "Te": "6 Sr (4 at 3.32 and 2 at 3.35 Å)", "Br": "6 Sr (4 at 3.32 and 2 at 3.44 Å)"}, "lowest_mixture_of_other_formulas": [{"formula": "SrTe", "space_group": "Fm-3m", "share_of_atoms": 0.5, "formation_energy_eV_per_atom": -2.04, "structure_is_from": "the Materials Project"}, {"formula": "Sr5Bi3Br", "space_group": "P6_3/mcm", "share_of_atoms": 0.375, "formation_energy_eV_per_atom": -1.409, "structure_is_by_analogy": true}, {"formula": "SrBr2", "space_group": "P4/n", "share_of_atoms": 0.125, "formation_energy_eV_per_atom": -2.424, "structure_is_from": "the Materials Project"}], "energy_above_that_mixture_meV_per_atom": 20}, "structure": {"cell": {"a": 6.631, "c": 13.382}, "sites": [["Sr", "4c", 0, 0.5, 0], ["Sr", "4e", 0, 0, 0.2432], ["Bi", "2a", 0, 0, 0], ["Te", "4d", 0, 0.5, 0.25], ["Br", "2b", 0, 0, 0.5]], "relaxed_in": "r²SCAN+rVV10", "before_relaxation": {"source": "a calculated one from the Alexandria database", "space_group": "I4/mmm", "cell": {"a": 6.692, "c": 13.559}, "sites": [["Sr", "4c", 0, 0.5, 0], ["Sr", "4e", 0, 0, 0.2418], ["Bi", "2a", 0, 0, 0], ["Te", "4d", 0, 0.5, 0.25], ["Br", "2b", 0, 0, 0.5]]}}, "notes_on_the_results": {"notes": ["Through its 2 Te and 2 Br, Sr1 shares edges with 4 Sr, and corners with 12 Sr (Sr–Te/Br–Sr 88 to 180°). Through its 4 Te and 1 Br, Sr2 shares edges with 8 Sr, and corners with 9 Sr (Sr–Te/Br–Sr 88 to 180°). That count leaves out Bi.", "The formation energy is relative to fcc Sr (ferromagnetic in r²SCAN+rVV10, unlike the real metal; the moments lower that metal by about 8 meV per Sr atom), rhombohedral Bi, trigonal Te and solid Br₂.", "No moments survive from a start with parallel spins.", "The band gap is indirect, from the zone-boundary point k = (0, 0, 1) to Γ. The least direct gap lies at the zone-boundary point k = (0, 0, 1). Here k is in the reciprocal axes of the conventional cell."], "on_the_method": {"known_error": "On compounds with a large volume per atom in our tests, it missed measured formation enthalpies by 0.06 eV per atom and volumes by 1.7% on average. Its competing phases and elements may have used any of our builds. Put on one zero, their energies agreed within 0.13 meV per atom in nine of ten, but about one magnetic run in fifty ended in another state."}}, "run_times": {"relaxation_and_ground_state": ["The learned potential PET-MAD, first guess at the structure, which DFT may not use (8 atoms): 17 s on 4 vCPUs (AMD EPYC).", "Our DFT code, r²SCAN+rVV10 single point, 2 runs (8 atoms): 9 s (3×3×3 k-mesh) and 14 s (32 k-points, spin-polarised) on 4 vCPUs (Intel Xeon).", "Our DFT code, r²SCAN+rVV10 relaxation (8 atoms, 32 k-points, 5 steps): 17 s on 4 vCPUs (Intel Xeon).", "Our DFT code, r²SCAN+rVV10 relaxation (8 atoms, 147 k-points, 4 steps): 16 s on 16 vCPUs (Intel Xeon).", "Our DFT code, r²SCAN+rVV10 single point with band energies, 2 runs (8 atoms, 32 k-points): 10 s (bands at 6 k-points) and 28 s (bands at 40 k-points) on 4 vCPUs (Intel Xeon).", "Our DFT code, r²SCAN+rVV10+SOC single point with band energies, 2 runs (8 atoms, 3×3×3 k-mesh): 7 s (bands at 7 k-points) and 7 s (with a search for the band edges over many further k-points) on 16 vCPUs (Intel Xeon).", "Together these used 14 vCPU-minutes."]}}